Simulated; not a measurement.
{"material": "amorphous SrTiO₃", "defect": "S in place of O", "method": "These results are calculated by density functional theory, in the hybrid HSE06 unless a key names another functional. The film is modelled by 6 periodic cells, with no surface, which were chosen from 8 for a low energy and a wide gap. First the learned potential PET-MAD-S 1.6 quenched them from the melt at about 60 K/ps, with springs to keep hot anions from pairing. r²SCAN then aged each by keeping whichever of over 100 local disturbances lowered it, and r²SCAN+rVV10 relaxed it to zero stress. Plain r²SCAN then relaxed its atoms once more. Each site is a random O atom of a cell. The film only relaxes about the defect, and isn't melted or annealed with it, so an impurity that was there during growth may be bonded otherwise. Our plane-wave PAW DFT code relaxed each charge at fixed volume and spin, first in r²SCAN (500 eV) from distorted starts and from the neighbouring charges' structures, and then in HSE06 (450 eV) from the best of those, at Γ. Spin–orbit coupling and zero-point motion are left out. Charged cells have Kumagai and Oba's correction, and vertical levels that of Gake et al., both in our own code, with the film's dielectric constants from perturbation theory in r²SCAN, at Γ in one to three of its cells.", "known_error": "In our tests, mostly on vacancies, H and main-group guests in oxides and nitrides, a site's thermodynamic level in HSE06 moved by 0.05 eV in VASP at the same structures (root mean square), by 0.2 in a cell four times as large, and by 0.2 with 60% more starts, which moved a mean of six sites by 0.1. Most hardly moved, and a few by 1 eV or more. Those starts moved HSE06's vertical levels by 0.4 eV, and formation energies in both HSE06 and r²SCAN by 0.2, apart from two sites in Si₃N₄. Where we compared them, HSE06's gaps of such cells lay from about 1.5 eV under measured ones (SiO₂ and AlN) to about 1 over (Nb₂O₅), so whether a level near an edge is in a real film's gap isn't settled.", "check_against_measurements": "In HSE06, eleven vertical levels in amorphous oxides were 0.9 eV from measured absorption, photoemission and detrapping energies (root mean square), which misses our bar of 0.6, though an absorption also has the attraction that these leave out. The error in a change was 1.2 eV, against 2.1 for predicting none. HSE06's thermodynamic levels in two silicate glasses failed against redox potentials in melts: under 80% of pairs were in order, and changes were worse than predicting none. A melt compensates each charge and these cells don't, and the errors follow the defect's charge, by about 1 eV for each unit.", "definitions": "A level is the Fermi level at which two relaxed charges are equal in energy, whatever barrier lies between them. A vertical level keeps the atoms of its first charge, and has no attraction between electron and hole. Each method's edges are its own highest filled and lowest empty levels of the same cell with nothing added. They can be tail states, and they and the film's own traps can lie on the miscoordinated atoms that a fast quench leaves. U is the level at which a charge gains an electron less that at which it loses one. It is given only at sites where every carrier is on or beside the defect, so its mean needn't be the difference of the mean levels. A carrier counts as spread if under about half of it lies in a sphere of 15 atoms' volume. So small a cell can't hold a shallow, hydrogen-like state. A state with no unpaired electron is spin-restricted. Each method has its own state of each charge, which is the lowest that it found, except that one with a spread carrier has to be 0.7 eV lower to count, and one with a carrier trapped elsewhere 0.5 eV. Charges that weren't tried can be lower, as the film itself can trap further carriers. A bond is any contact within 0.45 Å of the covalent radii's sum that no third atom bridges at over 80°. Formation energies have the Fermi level at the method's own valence edge, and exchange atoms with orthorhombic S₈ and O₂ molecules. They leave out what the glass itself gained, where undoing the defect shows a gain. An atom's spin or share is that in its Voronoi cell.", "charges_tried": ["+2", "+1", "0", "−1"], "site": "4 of 6", "place_angstrom": [10.41, 7.88, -0.2], "bonds_of_the_O_that_was_there_in_r2scan": "Ti at 1.99, Ti at 2.19, Sr at 2.62, Sr at 2.76, Sr at 2.83 Å", "the_host_cells_atoms_by_number_of_bonds_in_r2scan": {"O": {"2": 1, "3": 5, "4": 33, "5": 22, "6": 2}, "Sr": {"6": 5, "7": 6, "8": 7, "9": 2, "11": 1}, "Ti": {"5": 8, "6": 13}}, "structure_before_relaxing_made_from_the_r2scan_host": {"lattice_angstrom": [[11.623, 0.086, 0.203], [0.08, 11.155, -0.234], [0.199, -0.234, 11.164]], "positions_angstrom": {"O1": [11.11, 8.14, 3.81], "O2": [3.4, 0.65, 3.55], "O3": [3.21, 3.46, 8.65], "O4": [3.97, 2.57, 1.75], "O5": [3.68, 6.94, 3.27], "O6": [11.49, 10.85, 5.06], "O7": [1.55, 6.43, 5.13], "O8": [6.95, 2.61, 6.33], "O9": [7.47, 6.14, 0.04], "O10": [7.49, 2.05, 10.64], "O11": [10.13, 10.28, 2.56], "O12": [7.24, 10.14, 2.81], "O13": [3.81, 10.5, 0.5], "O14": [6.5, 9.75, 10.36], "O15": [1.1, 6.54, 2.18], "O16": [7.29, 4.49, 8.95], "O17": [10.37, 5.46, 4.07], "O18": [10.84, 2.61, 5.48], "O19": [9.62, 5.87, 9.47], "O20": [6.92, 5.01, 4.86], "O21": [10.44, 7.16, 7.26], "O22": [8.85, 0.82, 4.83], "O23": [1.67, 3.46, 6.58], "O24": [8.97, 4.5, 6.59], "O25": [1.11, 10.82, 2.01], "O26": [4.11, 9.79, 8.97], "O27": [4.5, 1.27, 10.24], "O28": [3.69, 7.41, 7.59], "O29": [6.47, 0.23, 7.85], "O30": [5.44, 8.29, 1.17], "O31": [1.37, 2.44, 2.83], "O32": [5.07, 9.1, 5.41], "O33": [5.28, 3.84, 10.75], "O34": [1.53, -1.08, 10.09], "O35": [9.07, 6.86, 1.97], "O36": [2.56, 4.17, 11.43], "O37": [2.23, 0.94, 8.79], "O38": [6.06, 7.23, 9.67], "O39": [6.73, 4.07, 1.74], "O40": [2.04, 1.56, 0.28], "O41": [11.88, 12.34, 7.32], "O42": [1.95, 9.81, 7.21], "O43": [1.0, 7.49, 8.68], "O44": [7.34, 1.69, 2.69], "O45": [6.11, 0.27, 5.12], "O46": [1.86, 9.1, 3.93], "O47": [3.98, 2.0, 6.27], "O48": [5.12, 4.59, 7.12], "O49": [0.36, 3.55, 9.21], "O50": [10.92, 9.75, 8.68], "O51": [8.57, 8.22, 9.12], "O52": [8.54, 11.24, 0.61], "O53": [9.89, 2.08, 2.1], "O54": [6.88, 7.75, 4.09], "O55": [3.34, 7.62, 10.31], "O56": [10.95, 5.43, 1.13], "O57": [10.36, 1.29, 10.52], "O58": [9.04, 1.12, 7.44], "O59": [7.16, 6.52, 7.28], "O60": [9.22, 3.81, 11.27], "O61": [7.91, 9.56, 5.97], "O62": [3.8, 4.24, 4.76], "Sr63": [2.61, 4.55, 2.73], "Sr64": [7.93, 8.8, 0.78], "Sr65": [4.36, 5.59, 9.25], "Sr66": [5.87, 0.79, 0.88], "Sr67": [6.24, 6.29, 2.4], "Sr68": [6.28, 8.84, 7.84], "Sr69": [0.44, 8.44, 6.09], "Sr70": [8.75, 7.08, 5.44], "Sr71": [4.78, 6.62, 5.5], "Sr72": [5.73, 2.47, 8.61], "Sr73": [0.3, 2.85, 11.68], "Sr74": [4.07, -0.26, 6.91], "Sr75": [9.58, 3.28, 8.81], "Sr76": [4.07, 9.48, 2.87], "Sr77": [11.09, 10.5, 0.31], "Sr78": [11.42, 5.0, 6.3], "Sr79": [5.34, 2.36, 4.06], "Sr80": [8.9, 3.42, 4.0], "Sr81": [13.21, 1.59, 5.3], "Sr82": [8.6, 10.82, 9.1], "Sr83": [1.09, 6.52, -0.32], "Ti84": [5.09, 8.64, 10.75], "Ti85": [7.66, 6.33, 9.13], "Ti86": [6.98, 4.16, 0.04], "Ti87": [10.41, 7.78, 8.99], "Ti88": [8.44, 0.3, 2.99], "Ti89": [7.17, 4.59, 6.58], "Ti90": [0.86, 10.81, 8.22], "Ti91": [10.32, 1.08, 6.12], "Ti92": [1.6, 2.68, 8.3], "Ti93": [11.67, 9.97, 3.46], "Ti94": [2.65, 8.35, 8.69], "Ti95": [6.72, 9.48, 4.64], "Ti96": [7.35, 0.8, 6.34], "Ti97": [3.55, 3.05, 0.04], "Ti98": [3.61, 3.7, 6.47], "Ti99": [8.92, 1.93, 0.59], "Ti100": [10.75, 6.55, 2.76], "Ti101": [1.93, 7.31, 3.64], "Ti102": [9.43, 5.97, 0.23], "Ti103": [2.33, 1.12, 2.14], "Ti104": [3.28, 11.07, 10.12], "S105": [10.41, 7.88, -0.2]}}, "gap_in_hse06_ev": 4.8, "gap_in_r2scan_ev": 3.43, "levels": [{"charges": "+2/+1", "above_valence_edge_in_hse06_ev": 2.39, "below_conduction_edge_in_hse06_ev": 2.41, "above_valence_edge_in_r2scan_ev": 1.56}, {"charges": "+1/0", "above_valence_edge_in_hse06_ev": 1.3, "below_conduction_edge_in_hse06_ev": 3.5, "above_valence_edge_in_r2scan_ev": 0.61}, {"charges": "0/−1", "above_valence_edge_in_hse06_ev": 3.95, "below_conduction_edge_in_hse06_ev": 0.85, "above_valence_edge_in_r2scan_ev": 3.32, "notes_on_hse06": ["Here the spin changes on the atoms beside the S, and hardly on the S itself."]}, {"charges": "+2/0", "above_valence_edge_in_hse06_ev": 1.84, "below_conduction_edge_in_hse06_ev": 2.96, "above_valence_edge_in_r2scan_ev": 1.09}], "vertical_levels": [{"from_charge": "+1", "to_charge": "+2", "above_valence_edge_in_hse06_ev": -0.34, "below_conduction_edge_in_hse06_ev": 5.14, "notes_on_hse06": ["Here it lies within the valence band."]}, {"from_charge": "+1", "to_charge": "0", "above_valence_edge_in_hse06_ev": 2.81, "below_conduction_edge_in_hse06_ev": 1.99}, {"from_charge": "0", "to_charge": "+1", "above_valence_edge_in_hse06_ev": 0.06, "below_conduction_edge_in_hse06_ev": 4.73}, {"from_charge": "−1", "to_charge": "0", "above_valence_edge_in_hse06_ev": 2.85, "below_conduction_edge_in_hse06_ev": 1.95}], "u_by_charge_in_hse06_ev": {"+1": -1.09, "0": 2.66}, "states_in_hse06": [{"charge": "+2", "unpaired_electrons": 0, "carriers": "on or beside the defect", "lowest_of_the_charges_tried_at_fermi_levels": "below 1.84 eV", "formation_energy_in_r2scan_ev": -0.11, "correction_included_in_hse06_ev": 0.6, "bonds_of_the_added_S": "O at 1.72, Sr at 2.87, Ti at 3.07 Å", "new_bonds_between_anions": ["O43–S105 at 1.71 Å"], "unpaired_electrons_tried_in_either_method": [0, 2], "starts": {"HSE06": 2, "r²SCAN": 16}, "largest_force_ev_per_angstrom": 0.025, "relaxed_positions_of_atoms_that_moved_over_0.15_angstrom": {"O1": [11.31, 8.04, 3.6], "O2": [3.46, 0.56, 3.69], "O4": [4.01, 2.37, 1.77], "O7": [1.62, 6.37, 5.01], "O10": [7.37, 2.07, 10.74], "O12": [7.17, 10.46, 2.77], "O15": [1.15, 6.25, 2.1], "O17": [10.33, 5.47, 3.92], "O19": [9.59, 5.99, 9.56], "O20": [6.93, 5.19, 4.86], "O21": [10.61, 7.19, 7.12], "O25": [1.16, 10.83, 2.21], "O26": [4.07, 9.63, 8.98], "O28": [2.83, 7.47, 7.58], "O31": [1.46, 2.41, 2.98], "O32": [5.25, 8.86, 5.3], "O34": [1.53, -1.15, 9.93], "O35": [9.28, 6.98, 1.71], "O36": [2.51, 3.85, 11.56], "O37": [1.94, 1.14, 9.07], "O39": [6.43, 4.16, 1.79], "O40": [1.99, 1.31, 0.44], "O41": [11.75, 12.56, 7.37], "O42": [1.91, 10.41, 6.87], "O43": [0.58, 7.59, 9.36], "O44": [7.5, 1.87, 2.54], "O47": [4.0, 1.93, 6.44], "O49": [0.34, 3.76, 9.26], "O50": [10.97, 9.76, 8.34], "O51": [8.6, 8.3, 8.98], "O53": [9.97, 1.94, 2.08], "O54": [7.34, 8.02, 3.63], "O55": [3.32, 7.44, 10.37], "O56": [10.91, 5.28, 1.02], "O57": [10.24, 1.43, 10.5], "O60": [9.04, 3.77, 11.41], "Sr63": [2.72, 4.46, 2.8], "Sr64": [7.89, 8.86, 1.12], "Sr67": [6.08, 6.34, 2.61], "Sr68": [6.5, 8.86, 7.77], "Sr69": [0.82, 8.45, 6.13], "Sr71": [4.24, 6.61, 5.63], "Sr74": [4.23, -0.39, 6.76], "Sr77": [11.29, 11.04, 0.51], "Sr78": [11.43, 4.94, 6.09], "Sr81": [13.23, 1.44, 5.47], "Sr83": [1.2, 5.94, -0.46], "Ti86": [6.82, 4.18, 0.14], "Ti87": [10.34, 7.97, 8.68], "Ti88": [8.52, 0.43, 2.95], "Ti90": [0.82, 11.02, 8.08], "Ti92": [1.51, 2.81, 8.35], "Ti94": [2.61, 8.41, 9.06], "Ti95": [6.83, 9.5, 4.54], "Ti97": [3.58, 2.89, 0.09], "Ti100": [10.86, 6.46, 2.58], "Ti101": [1.83, 7.26, 3.51], "Ti102": [9.31, 5.82, 0.22], "Ti103": [2.4, 1.11, 2.32], "S105": [11.13, 8.26, -0.17]}}, {"charge": "+1", "unpaired_electrons": 1, "carriers": "on or beside the defect", "formation_energy_in_r2scan_ev": 1.45, "correction_included_in_hse06_ev": 0.17, "bonds_of_the_added_S": "Ti at 2.68, Sr at 2.83, Ti at 2.87, Sr at 2.88, Sr at 3.06 Å", "atoms_with_most_spin": [{"atom": "S105", "spin": 0.66}, {"atom": "O35", "spin": 0.24, "from_the_added_atom_angstrom": 2.6, "bonds": "Ti at 1.91, Ti at 1.95, Sr at 2.47 Å"}], "other_minima": [{"uncorrected_energy_over_this_in_hse06_ev": 0.22, "unpaired_electrons": 1}, {"uncorrected_energy_over_this_in_hse06_ev": 1.19, "unpaired_electrons": 1, "carriers": "some trapped elsewhere in the film"}], "unpaired_electrons_tried_in_either_method": [1], "starts": {"HSE06": 3, "r²SCAN": 13}, "largest_force_ev_per_angstrom": 0.035, "relaxed_positions_of_atoms_that_moved_over_0.15_angstrom": {"O10": [7.37, 2.12, 10.73], "O11": [10.15, 10.44, 2.65], "O12": [7.15, 10.42, 2.81], "O15": [1.15, 6.36, 2.18], "O19": [9.71, 5.94, 9.6], "O20": [6.91, 5.15, 4.91], "O25": [1.18, 10.92, 2.19], "O28": [3.49, 7.34, 7.6], "O32": [5.19, 8.99, 5.37], "O35": [9.2, 7.01, 1.8], "O39": [6.44, 4.18, 1.73], "O44": [7.45, 1.89, 2.64], "O50": [10.91, 9.7, 8.42], "O54": [7.16, 7.98, 3.74], "O57": [10.2, 1.42, 10.5], "O60": [9.08, 3.81, 11.39], "Sr63": [2.78, 4.52, 2.68], "Sr64": [7.81, 8.9, 1.02], "Sr67": [6.09, 6.37, 2.48], "Sr71": [4.57, 6.58, 5.58], "Sr77": [11.26, 11.11, 0.54], "Sr83": [1.15, 6.31, -0.4], "Ti86": [6.82, 4.21, 0.07], "Ti87": [10.47, 7.81, 8.78], "Ti102": [9.32, 5.84, 0.25], "S105": [10.71, 8.35, 0.24]}}, {"charge": "0", "unpaired_electrons": 0, "lowest_of_the_charges_tried_at_fermi_levels": "above 1.84 eV and below 3.95 eV", "formation_energy_in_r2scan_ev": 2.06, "bonds_of_the_added_S": "Ti at 2.51, Ti at 2.67, Sr at 2.83, Sr at 2.86, Sr at 2.90 Å", "unpaired_electrons_tried_in_either_method": [0, 2], "starts": {"HSE06": 1, "r²SCAN": 10}, "largest_force_ev_per_angstrom": 0.031, "relaxed_positions_of_atoms_that_moved_over_0.15_angstrom": {"O11": [10.09, 10.43, 2.64], "O12": [7.12, 10.5, 2.83], "O20": [6.92, 5.17, 4.9], "O25": [1.12, 10.91, 2.18], "O32": [5.15, 9.02, 5.28], "O35": [8.97, 6.64, 2.05], "O39": [6.42, 4.15, 1.71], "O44": [7.44, 1.95, 2.69], "O50": [10.94, 9.72, 8.43], "O51": [8.59, 8.23, 8.92], "O52": [8.49, 11.37, 0.68], "O54": [7.21, 8.05, 3.75], "O57": [10.22, 1.42, 10.52], "O60": [9.08, 3.82, 11.37], "Sr64": [7.88, 8.89, 1.21], "Sr71": [4.61, 6.58, 5.55], "Sr77": [11.23, 11.0, 0.49], "Ti86": [6.82, 4.21, 0.06], "Ti87": [10.38, 7.86, 8.81], "Ti88": [8.45, 0.5, 3.0], "Ti102": [9.3, 5.91, 0.33], "S105": [10.51, 8.28, 0.13]}}, {"charge": "−1", "unpaired_electrons": 1, "carriers": "on or beside the defect", "lowest_of_the_charges_tried_at_fermi_levels": "above 3.95 eV", "formation_energy_in_r2scan_ev": 5.38, "correction_included_in_hse06_ev": 0.03, "bonds_of_the_added_S": "Ti at 2.56, Ti at 2.76, Sr at 2.81, Sr at 2.82, Sr at 2.86, Ti at 3.07 Å", "atoms_with_most_spin": [{"atom": "Ti87", "spin": 0.88, "from_the_added_atom_angstrom": 2.6, "bonds": "O at 1.82, O at 2.05, O at 2.17, O at 2.21, O at 2.24, S at 2.56 Å"}], "other_minima": [{"uncorrected_energy_over_this_in_hse06_ev": 0.13, "unpaired_electrons": 1}], "unpaired_electrons_tried_in_either_method": [1], "starts": {"HSE06": 3, "r²SCAN": 10}, "largest_force_ev_per_angstrom": 0.029, "relaxed_positions_of_atoms_that_moved_over_0.15_angstrom": {"O4": [3.89, 2.52, 1.54], "O9": [7.32, 6.11, 0.05], "O10": [7.35, 2.11, 10.72], "O11": [10.16, 10.49, 2.62], "O15": [1.09, 6.4, 2.25], "O19": [9.6, 5.88, 9.64], "O21": [10.45, 7.07, 7.13], "O25": [1.18, 10.92, 2.17], "O33": [5.15, 3.83, 10.65], "O35": [8.91, 6.69, 2.07], "O39": [6.36, 4.13, 1.71], "O40": [1.89, 1.48, 0.23], "O50": [10.97, 9.79, 8.36], "O57": [10.17, 1.39, 10.52], "O60": [9.04, 3.8, 11.43], "Sr63": [2.83, 4.54, 2.59], "Sr64": [7.83, 8.9, 0.87], "Sr77": [11.27, 11.03, 0.47], "Sr82": [8.74, 10.73, 9.11], "Ti86": [6.79, 4.19, 0.05], "Ti87": [10.47, 7.7, 8.85], "Ti97": [3.44, 3.04, -0.18], "Ti99": [8.79, 1.99, 0.66], "Ti102": [9.27, 5.87, 0.35], "S105": [10.55, 8.32, 0.21]}}]}